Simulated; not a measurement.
{"formula": "HgZnSe2", "space_group": "R3m", "property": "Bader charges", "method": {"name": "r²SCAN+rVV10, with Bader's analysis of the density", "program": "our DFT code", "known_error": "In our tests on over 100 crystals, our DFT code's and VASP's mean charges of an element differed by 0.01 e in the median, and by about 0.3 e at most, in perchlorates, where our DFT code's match a calculation with all the electrons."}, "notes": ["Sites are numbered by element in the order of the structure's list, and are given only where an element's atoms differ by 0.05 e or more.", "A Bader charge is not an oxidation state: in a salt it's usually smaller, and in an alloy it also counts how the atoms share the space.", "Our own script averages the atoms' charges, and gives any maximum of the density on a bond between two like atoms of a non-metal or metalloid to those atoms.", "The values leave out spin–orbit coupling.", "The remaining notes are on the crystal's structure and ground state.", "The ground state's two gaps alone don't show whether spin–orbit coupling has inverted the bands.", "With spin–orbit coupling a gap in r²SCAN+rVV10 is usually too narrow, unless the bands are inverted, so it needn't be nearer the real one than the gap without."], "caution": "The crystal's structure or ground state is in some doubt; see the notes after the results.", "structure": {"cell": {"a": 4.145, "c": 20.594}, "sites": [["Hg", "3a", 0, 0, 0], ["Zn", "3a", 0, 0, 0.4956], ["Se", "3a", 0, 0, 0.1275], ["Se", "3a", 0, 0, 0.6136]], "relaxed_in": "r²SCAN+rVV10", "starting_structure": "a calculated one from the Materials Project"}, "values": {"mean_charges_e": {"Hg": 0.42, "Zn": 0.84, "Se": -0.63}, "charges_of_unlike_sites_e": {"Se1": -0.71, "Se2": -0.55}, "mean_basin_volumes_Å3": {"Hg": 25.9, "Zn": 15.3, "Se": 30.5}}, "ground_state": {"method": "r²SCAN+rVV10", "program": "our DFT code", "energy_above_hull_meV_per_atom": 43, "magnetic_order": "none"}, "notes_on_the_results": {"notes": ["The remaining notes are on the crystal's structure and ground state.", "Another structure of this formula, one from Alexandria in space group I-42d, lies 26 meV per atom below the crystal.", "In r²SCAN+rVV10, a gap as narrow as this crystal's is often half the real one, or less."]}, "run_times": {"this_property": ["Our DFT code, r²SCAN+rVV10 single point with Bader charges (4 atoms, 392 k-points): 13 s on 4 vCPUs (AMD EPYC)."]}}